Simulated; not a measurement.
{"formula": "Tl2AgAsCl6", "space_group": "I4/m", "property": "band gap", "method": {"name": "HSE06, without phonons or spin–orbit coupling, but for the values that name the coupling", "program": "dft", "known_error": "In our tests on 80 compounds of Cu or Ag, HSE06 missed the measured gap by 0.35 eV on average, and was usually too narrow."}, "notes": ["HSE06's band edges were sought on its k-mesh, at points where the ground state's bands lie at or near their edges, and where its own levels pointed to a narrower gap. So a place that symmetry doesn't fix is usually taken from those bands, and is only rough.", "The change that spin–orbit coupling makes to the gap is from HSE06 made self-consistent with it.", "In our tests on five halides of Tl or Pb, HSE06's gap with the coupling was 0.4 to 1.0 eV narrower than the measured one.", "Coordinates of k are in the reciprocal axes of the conventional cell."], "values": {"band_gap_eV": 2.37, "gap_type": "indirect", "valence_top_at": "zone-boundary point k = (0.5, 0.5, 0)", "conduction_bottom_at": "zone-boundary point k = (0.5, 0, 0.5)", "least_direct_gap_eV": 3.33, "least_direct_gap_at": "near k = (0.52, 0.3, 0.45)", "band_gap_with_spin_orbit_eV": 2.35, "least_direct_gap_with_spin_orbit_eV": 3.29}, "structure": {"cell": {"a": 7.07, "c": 10.404}, "sites": [["Tl", "4d", 0, 0.5, 0.25], ["Ag", "2a", 0, 0, 0], ["As", "2b", 0, 0, 0.5], ["Cl", "4e", 0, 0, 0.2594], ["Cl", "8h", 0.2037, 0.3102, 0]], "relaxed_in": "r²SCAN+rVV10", "starting_structure": "a calculated one from the Alexandria database"}, "ground_state": {"method": "r²SCAN+rVV10", "program": "dft", "energy_above_hull_meV_per_atom": 13, "band_gap_eV": 1.71, "band_gap_with_spin_orbit_eV": 1.7, "magnetic_order": "none"}, "notes_on_the_results": {"notes": ["The remaining notes are on the crystal's structure and ground state.", "The crystal's relaxation began in space group P-1 with 10 atoms in the primitive cell, and ended within 0.03 Å of the higher symmetry of space group I4/m."]}, "run_times": {"this_property": ["HSE06 single point with band energies, 3 runs (10 atoms): from 18 s (3×3×3 k-mesh, bands at 3 k-points) to 34 s (60 k-points, bands at 9 k-points) on 16 vCPUs (Intel Xeon), summing to 80 s.", "HSE06+SOC single point with band energies (10 atoms, 3×3×3 k-mesh, bands at 3 k-points): 4.4 min on 16 vCPUs (Intel Xeon).", "Together these used 91 vCPU-minutes."]}}